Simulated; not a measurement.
{"property": "migration barrier of a dopant or an impurity", "host": "Si3N4", "host_structure": "β-phase", "guest": "Sn", "defect": "interstitial Sn", "charge": 2, "unpaired_electrons": 0, "choice_of_charge": "A rough first look in r²SCAN tried the charges +4, +2 and 0. This one was taken as the lowest of those over part of the gap. It needn't be the stable one at a given Fermi level.", "definition": "The highest point of the lowest path that was found on which the guest can travel without end in at least one direction, counted from the defect's lowest form (a form is a relaxed local minimum), at a fixed charge and spin. As for diffusion in equilibrium, the path needn't pass through that form, though a guest that starts there has to get out of it first. The guest may take a host atom's site while that atom stays beside it (within 3.3 Å for the lowest form, unless the path has a lower one, and about 4.3 Å on the way, or 0.3 Å more in the larger cell). It leaves out the energy to form the defect, and any trapping at others.", "method": "Plane-wave PAW DFT in our DFT code, on the host's r²SCAN lattice, with the supercell fixed and all atoms free. Forms were relaxed from many starts and joined by climbing-image elastic bands, in r²SCAN at 420 eV, in 126 sites with one mean-value k-point. The search then went on from its low forms and hops in 280 sites with the Γ point. In all it took 65 relaxations and 50 bands in r²SCAN. r²SCAN's barrier is from single points on the deciding structures, at 520 eV with one mean-value k-point. HSE06's adds to each of those the change from r²SCAN to HSE06 in the 126-site cell, where both relaxed the forms and the bands. HSE06 had no search of its own. The barrier has no spin polarisation. Single points at 420 eV, with the searches' k-points, then tested the lowest form and the highest saddle against r²SCAN's triplet and, if that lay under 2.5 eV above, against a start with opposite spins. Warnings about magnetism can come from those. A charged cell has a uniform background, and no correction, which would nearly cancel in a barrier. There is no zero-point, thermal, spin–orbit or added dispersion term.", "known_errors": "Against measured barriers of interstitials, r²SCAN missed 13 in covalent semiconductors, mostly silicon, by 0.11 eV on average (at worst 0.75 too low); 5 of H, Li and He in TiO₂, SnO₂ and In₂O₃ by 0.42 eV on average (at worst 1.15 too low); and 10 loosely measured ones, most in nitrides, by 0.43 eV on average (at worst 1.15 too low). HSE06 did about as well. None was of a halogen or in HfO₂, ZrO₂ or Al₂O₃, and a measured barrier can include trapping or be along a harder direction. The search can miss a lower form or path. A second one, with other random starts and twice the effort, moved 3 of 97 barriers by over 0.1 eV. VASP, on the same structures, came within 0.02 eV of 18 r²SCAN barriers of closed-shell defects in hosts with a gap, on average, and 0.11 at worst.", "migration_barrier_eV": {"r2SCAN": 0.08, "HSE06": 0.09}, "r2SCAN_barrier_is_for_travel": "along [0 0 1]", "directions": {"about": "These are r²SCAN's as relaxed, and those by extent count from form A. Directions and planes are in the conventional cell, and stand for their equivalents, which together may span more dimensions than one path does. All but the lowest had a lighter search, and so are upper bounds.", "r2SCAN_barriers_by_extent_of_travel_eV": {"along [0 0 1]": 0.08}}, "path": {"about": "Structures and energies here are r²SCAN's as relaxed, before the final single points, and energies count from form A. A letter stands for all of a form's copies by symmetry, and a hop may be taken either way. Up to five of the lowest forms are listed, with those on the path. Other atoms than those named may lie well off their sites.", "forms": {"A": {"r2SCAN_energy_eV": 0.0, "is": "Sn between the sites. Nearest to the guest are 3 N at 2.48 Å, 6 N at 2.76 to 2.77 Å and at least 3 Si at 2.81 Å."}, "B": {"r2SCAN_energy_eV": 4.73, "is": "Sn 0.4 Å from a site of Si, with a displaced Si atom 2.8 Å from it. Nearest to the guest are 4 N at 1.91 to 2.17 Å."}, "C": {"r2SCAN_energy_eV": 7.64, "is": "Sn between the sites, with a displaced Si atom 2.7 Å from it. Nearest to the guest are 1 N at 1.93 Å and 4 N at 2.36 to 2.39 Å."}, "D": {"r2SCAN_energy_eV": 7.86, "is": "Sn 0.7 Å from a site of N, with a displaced N atom 2.0 Å from it. Nearest to the guest are 1 N at 1.99 Å."}, "E": {"r2SCAN_energy_eV": 8.02, "is": "Sn between the sites. Nearest to the guest are 2 N at 1.96 to 1.97 Å."}}, "hops": [{"hop": 1, "between": ["A", "A"], "largest_moves": "Sn by 1.4 Å", "r2SCAN_energies_along_it_eV": [0.0, 0.04, 0.08, 0.04, 0.0], "is_the_highest": true}], "a_sequence_of_hops_that_repeats": [1], "at_the_highest_saddle": "Nearest to the guest are 6 N at 2.53 to 2.54 Å and at least 6 Si at 2.89 Å."}, "r2SCAN_as_relaxed_by_sites_in_the_supercell_eV": {"126": 0.08, "280": 0.08, "126, for the larger cell's form and saddle": 0.08}, "structures": {"about": "The cells are the host's r²SCAN ones. The atoms are those within 4.5 Å of the guest, in Å from it, as r²SCAN relaxed them. The saddle needn't lie beside the lowest form.", "space_group": "P6_3/m (176)", "conventional_cell_ang": [[7.605, 0.0, 0.0], [-3.803, 6.587, 0.0], [0.0, 0.0, 2.906]], "supercell_ang": [[0.0, 0.0, 14.528], [15.211, 0.0, 0.0], [-7.606, 13.173, 0.0]], "lowest_form": ["Sn 0.00 0.00 0.00", "N -1.39 -2.05 0.00", "N -1.08 2.23 0.00", "N 2.47 -0.18 0.00", "N -2.36 0.19 -1.42", "N 1.01 -2.14 -1.42", "N 1.35 1.95 -1.42", "N -2.36 0.19 1.42", "N 1.01 -2.14 1.42", "N 1.35 1.95 1.42", "Si -2.54 1.20 0.00", "Si 0.23 -2.80 0.00", "Si 2.31 1.60 0.00", "Si -2.26 -1.57 -1.47", "Si -2.26 -1.57 1.47", "Si 2.49 -1.17 -1.47", "Si -0.23 2.74 -1.47", "Si 2.49 -1.17 1.47", "Si -0.23 2.74 1.47", "N -1.01 2.17 -2.90", "N -1.38 -1.96 -2.90", "N 2.39 -0.21 -2.90", "N -1.37 -1.96 2.90", "N -1.01 2.17 2.90", "N 2.39 -0.21 2.90", "Si -2.42 1.15 -2.91", "Si 0.21 -2.67 -2.91", "Si 2.21 1.52 -2.91", "Si -2.42 1.15 2.91", "Si 0.21 -2.67 2.91", "Si 2.21 1.52 2.91", "N -3.86 2.23 0.00", "N 0.00 -4.46 0.00", "N 3.86 2.23 0.00"], "highest_saddle": ["Sn 0.00 0.00 0.00", "N 2.43 -0.18 -0.71", "N 1.37 2.01 0.71", "N 1.05 -2.19 0.71", "N -1.05 2.19 -0.71", "N -1.37 -2.01 -0.71", "N -2.43 0.18 0.71", "Si 2.53 -1.19 0.74", "Si 2.30 1.60 -0.74", "Si -0.24 2.79 0.74", "Si 0.24 -2.79 -0.74", "Si -2.30 -1.60 0.74", "Si -2.53 1.19 -0.74", "N 2.37 -0.20 2.16", "N 1.36 1.95 -2.16", "N -1.01 2.15 2.16", "N 1.01 -2.15 -2.16", "N -1.36 -1.95 2.16", "N -2.37 0.20 -2.16", "Si 2.23 1.54 2.19", "Si 2.45 -1.16 -2.19", "Si 0.22 -2.70 2.19", "Si -0.22 2.70 -2.19", "Si -2.45 1.16 2.19", "Si -2.23 -1.54 -2.19", "N 1.37 1.96 3.63", "N 1.01 -2.17 3.63", "N 2.39 -0.21 -3.63", "N -2.39 0.21 3.63", "N -1.01 2.17 -3.63", "N -1.37 -1.96 -3.63"]}, "warnings_in_any_run_including_those_set_aside": {"cutoff_below_recommended": "The cutoff of 420 eV is below the recommended 500 eV.", "neb_end_point": "The last end point is at least 0.143 eV higher than another geometry on the same side of the energy maximum, so the barrier from this end point is underestimated.", "lost_moment": "An atom or the cell lost its initial magnetic moment."}, "run_times": ["a first look at one charge, with several r²SCAN relaxations side by side, in our DFT code (127 atoms): 210 s on 16 vCPUs (AMD EPYC).", "a stretch of the search, which is many r²SCAN relaxations and elastic bands, in our DFT code, 2 runs (127 to 281 atoms): 4,850 to 5,492 s each on 16 vCPUs (AMD EPYC).", "r²SCAN single point, in our DFT code, 2 runs (127 atoms): 29 to 35 s each on 16 vCPUs (AMD EPYC).", "r²SCAN single point, at the higher cutoff and on the finer mesh, in our DFT code, 2 runs (281 atoms): 57 to 69 s each on 16 vCPUs (AMD EPYC).", "relaxations in r²SCAN and then in HSE06, in our DFT code (127 atoms): 84 s on 16 vCPUs (AMD EPYC).", "elastic bands in r²SCAN and then in HSE06, with their ends' relaxations, in our DFT code (127 atoms): 316 s on 16 vCPUs (AMD EPYC).", "HSE06 single point, in our DFT code (127 atoms): 68 s on 16 vCPUs (AMD EPYC).", "r²SCAN single points that test a closed shell against spin-polarised states, in our DFT code (281 atoms): 170 s on 16 vCPUs (AMD EPYC).", "r²SCAN and HSE06 single points that test a closed shell against spin-polarised states, in our DFT code, 2 runs (127 atoms): 226 to 267 s each on 16 vCPUs (AMD EPYC)."]}